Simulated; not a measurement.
{"film": "amorphous InGaZnO₄", "defect": "an oxygen vacancy", "method": "Plane-wave PAW DFT in VASP 6.6.1, with the potentials In_d, Ga_d_GW, Zn, O and H, at 450 eV, in a periodic amorphous cell of about 72 metal atoms, made self-consistent at the one k-point (¼, ¼, ¼). Each run begins with a rough one in PBEsol, which in a charged cell gives a BRMIX warning, as it starts from neutral atoms. Every run is a single point at a structure that r²SCAN relaxed in our DFT code, in a cell that a learned potential had quenched. A defect's structure is a minimum from a search about one site. It needn't be the lowest there, nor its charge the stable one. The cell has one defect for about 100 O, and a uniform background cancels any charge. Its O are matched to the perfect film's by the least movement, which also names any vacant site, and a distance from the defect is from the nearest of that site and its H. r²SCAN and LAK are meta-GGAs, and HSE06 is a screened hybrid. A hyperfine coupling, as ESR or ENDOR sees it, is between the cell's one unpaired electron and a nucleus, with the atoms at rest, scalar relativity and no spin–orbit coupling. It has an isotropic (Fermi contact) part and a dipolar one, and its principal values include both. The core's polarisation is included for O, and left out for the metals. The nuclear g-factors are 5.586 for ¹H, −0.758 for ¹⁷O, 1.231 for ¹¹⁵In, 1.344 for ⁶⁹Ga and 0.350 for ⁶⁷Zn, from PySCF's table. An atom's spin is that within its own sphere, so the atoms' spins add up to less than one, and H's small sphere holds only about 37% of a neutral H atom's. The spread is the share of the atoms over which the spin lies, by the participation ratio of their spins' sizes. The pattern's standard deviation is that in field of all the ESR lines together, resolved splittings included, from the couplings of all the cell's In, Ga and H, taken as those isotopes, over all directions, at a g of 2 and in a much greater field. It isn't one line's width, and where one nucleus gives most of it, ESR may see separate lines. In, Ga and Zn count as bonded to O within 2.65, 2.35 and 2.5 Å, and to H within 2.45, 2.2 and 2.25, and H to O within 1.3.", "film's_making": "The film is modelled by 8 cubic, periodic and stoichiometric cells of 168 atoms, with no surface and no hydrogen of their own. A learned potential cooled each from a melt, at 10 K/ps from 1,900 to 700 K, at no pressure. r²SCAN relaxed the cells to zero pressure, though a cube keeps a shear stress of about 1 GPa, and aged them: it put a vacancy (neutral, and +2) or a proton at each O, or a hydride beside each metal atom, relaxed, undid that and relaxed again, and kept any form that was over 0.04 eV lower with no O–O or metal–metal bond. A wider search can still find lower ones. A sputtered or ALD film isn't made so, and its structure may differ.", "known_errors": "Such a form is almost never the stable one, and many sites have none. Of about 2,100, 99% lay over the mean of the two neighbouring charges in HSE06, and a neutral H atom by 1.7 to 3.2 eV. In eight small radicals in r²SCAN, each element's largest principal values were on average within 3% of those of PySCF with all electrons. In another, whose spin lies in a p orbital of O, r²SCAN's isotropic part there was 50% too large, and HSE06's 4%. At a Zn with spin in its d shell, the core's term that is left out can exceed the isotropic coupling. In six defects' cells in r²SCAN, four k-points moved the largest isotropic coupling by at most 3%, though in three the gap closed, so a larger cell, which wasn't tried, might not hold the electron so. LAK's and HSE06's values are at r²SCAN's structure, and would differ at their own. No second code has repeated a film.", "lab_check": "Against the largest principal values at ten nuclei, of interstitial Zn in ZnSe, H in CaF₂, muonium in MgO and the radicals ZnH, GaO and InO, HSE06's median miss was 5%, with eight within 30%, which passes our bars of 15% and three quarters. r²SCAN's was 5%, and LAK's 6%. But the only Ga and In among them, in GaO and InO, were 46 and 68% too small in HSE06, 30 and 44% in r²SCAN, and 10 and 12% in LAK. We found no measured coupling of a vacancy, or in a film.", "series": "Hyperfine couplings: oxygen vacancies in amorphous InGaZnO₄", "cell": {"name": "cell 3, site 72", "atoms_with_no_defect": "In24 Ga24 Zn24 O96", "side_Å": 12.92, "film's_density_g/cm³": 5.84}, "charge": "+1", "metals_about_the_vacant_site_in_the_perfect_film": "In2GaZn", "atoms_within_4_Å_of_the_defect_or_described_below,_by_their_numbers_in_this_cell,_xyz_in_Å": "the vacant site: 0.00 0.00 0.00; Ga 30: -1.08 1.26 0.34; In 17: 1.58 -0.62 1.63; O 94: -2.07 0.52 -1.06; Zn 63: 0.94 0.48 -2.33; In 15: -2.25 -1.49 -0.63; O 160: -0.60 -2.28 -1.57; O 164: -0.41 2.80 -0.25; O 92: 0.87 -2.53 1.22; O 80: 2.08 -0.90 -1.92; O 100: 1.82 1.53 2.03; O 141: -0.02 -0.23 3.13; Zn 60: -1.96 -0.36 2.46; O 139: -2.12 1.55 1.85; O 165: -2.24 -1.91 1.36; Zn 67: 0.90 -3.12 -0.62; O 124: 2.17 2.01 -1.80; O 82: -0.47 1.29 -3.24; O 88: 3.42 -0.97 0.54; Ga 25: 1.22 3.39 -1.08; Zn 50: 3.61 0.14 -1.24; Ga 45: 0.73 1.43 3.58; Ga 35: -2.37 1.14 -2.94; In 1: 3.07 3.23 1.93; In 13: -2.98 -3.75 2.03", "electrons": "one more than O²⁻, OH⁻, H⁻ and H₂ need", "spin's_spread": {"r²SCAN": 0.048, "LAK": 0.047, "HSE06": 0.041}, "atom_with_the_most_spin_in_its_sphere": {"r²SCAN": "Ga 30", "LAK": "Ga 30", "HSE06": "Ga 30"}, "nuclei,_which_are_any_H_and_the_atoms_with_the_most_spin_or_contact_density": [{"nucleus": "⁶⁹Ga of atom 30", "neighbours": "O at 1.78, 1.85 and 1.87 Å; nearest metal Zn at 2.81 Å", "from_the_defect_Å": 1.7, "in_the_perfect_film": "O at 1.78, 1.84, 1.85 and 1.90 Å; nearest metal Zn at 2.88 Å", "moved_from_there_Å": 0.21, "spin_in_s,_p_and_d": {"r²SCAN": "0.082 0.093 0.008", "LAK": "0.086 0.094 0.007", "HSE06": "0.086 0.097 0.010"}, "isotropic_coupling_MHz": {"r²SCAN": 1581, "LAK": 1661, "HSE06": 1629}, "principal_values_MHz": {"r²SCAN": [1519, 1520, 1704], "LAK": [1593, 1595, 1795], "HSE06": [1564, 1565, 1758]}}, {"nucleus": "¹⁷O of atom 94", "neighbours_(and_how_many_O_each_metal_has)": "Ga at 1.87 Å (3 O), Ga at 2.00 Å (5 O), In at 2.07 Å (4 O)", "from_the_defect_Å": 2.39, "in_the_perfect_film": "Ga at 1.90 Å (4 O), Ga at 2.00 Å (5 O), In at 2.11 Å (5 O), Zn at 2.25 Å (5 O)", "moved_from_there_Å": 0.37, "spin_in_s,_p_and_d": {"r²SCAN": "0.007 0.062 0.000", "LAK": "0.007 0.066 0.000", "HSE06": "0.007 0.061 0.000"}, "isotropic_coupling_MHz": {"r²SCAN": -60.6, "LAK": -62.5, "HSE06": -62.0}, "principal_values_MHz": {"r²SCAN": [-47.5, -48.3, -85.9], "LAK": [-49.7, -50.4, -87.3], "HSE06": [-48.7, -49.8, -87.5]}}, {"nucleus": "¹⁷O of atom 139", "neighbours_(and_how_many_O_each_metal_has)": "Ga at 1.85 Å (3 O), Zn at 2.01 Å (4 O), Zn at 2.04 Å (4 O), Zn at 2.12 Å (5 O)", "from_the_defect_Å": 3.21, "in_the_perfect_film": "Ga at 1.84 Å (4 O), Zn at 1.99 Å (4 O), Zn at 2.04 Å (4 O), Zn at 2.14 Å (5 O)", "moved_from_there_Å": 0.05, "spin_in_s,_p_and_d": {"r²SCAN": "0.005 0.044 0.000", "LAK": "0.005 0.046 0.000", "HSE06": "0.006 0.043 0.000"}, "isotropic_coupling_MHz": {"r²SCAN": -46.2, "LAK": -47.5, "HSE06": -48.1}, "principal_values_MHz": {"r²SCAN": [-37.1, -37.3, -64.0], "LAK": [-38.7, -38.9, -65.0], "HSE06": [-38.8, -39.3, -66.3]}}, {"nucleus": "¹¹⁵In of atom 17", "neighbours": "O at 2.08, 2.17, 2.18, 2.19 and 2.22 Å; nearest metal Zn at 2.92 Å", "from_the_defect_Å": 2.35, "in_the_perfect_film": "O at 2.10, 2.16, 2.17, 2.23, 2.24 and 2.35 Å; nearest metal Zn at 2.97 Å", "moved_from_there_Å": 0.19, "spin_in_s,_p_and_d": {"r²SCAN": "0.017 0.015 0.006", "LAK": "0.015 0.014 0.007", "HSE06": "0.018 0.016 0.006"}, "isotropic_coupling_MHz": {"r²SCAN": 496, "LAK": 396, "HSE06": 506}, "principal_values_MHz": {"r²SCAN": [475, 477, 536], "LAK": [374, 376, 439], "HSE06": [483, 485, 550]}}, {"nucleus": "¹¹⁵In of atom 1", "neighbours": "O at 2.11, 2.14, 2.17, 2.20 and 2.26 Å; nearest metal In at 3.22 Å", "from_the_defect_Å": 4.85, "in_the_perfect_film": "O at 2.10, 2.14, 2.16, 2.20 and 2.27 Å; nearest metal In at 3.22 Å", "moved_from_there_Å": 0.04, "spin_in_s,_p_and_d": {"r²SCAN": "0.004 0.001 0.000", "LAK": "0.003 0.001 0.000", "HSE06": "0.004 0.002 0.000"}, "isotropic_coupling_MHz": {"r²SCAN": 110, "LAK": 86, "HSE06": 98}, "principal_values_MHz": {"r²SCAN": [108, 109, 114], "LAK": [84, 84, 90], "HSE06": [96, 96, 102]}}, {"nucleus": "¹¹⁵In of atom 13", "neighbours": "O at 2.08, 2.09, 2.14, 2.25, 2.30 and 2.47 Å; nearest metal Zn at 3.19 Å", "from_the_defect_Å": 5.2, "in_the_perfect_film": "O at 2.08, 2.08, 2.13, 2.27, 2.30 and 2.45 Å; nearest metal Zn at 3.19 Å", "moved_from_there_Å": 0.03, "spin_in_s,_p_and_d": {"r²SCAN": "0.002 0.001 0.000", "LAK": "0.002 0.001 0.000", "HSE06": "0.002 0.001 0.000"}, "isotropic_coupling_MHz": {"r²SCAN": 59.7, "LAK": 49.1, "HSE06": 52.7}, "principal_values_MHz": {"r²SCAN": [58.3, 58.4, 62.3], "LAK": [47.7, 47.8, 51.8], "HSE06": [51.4, 51.4, 55.4]}}], "ESR_pattern's_standard_deviation_mT": {"whole": {"r²SCAN": 82.7, "LAK": 78.9, "HSE06": 84.4}, "without_the_nucleus_that_adds_most": {"r²SCAN": 53.3, "LAK": 42.5, "HSE06": 53.6}}, "run_times": ["r²SCAN single point with spin, and hyperfine couplings, in VASP (167 atoms): 1,504 s on 16 vCPUs (Intel Xeon).", "LAK single point with spin, and hyperfine couplings, in VASP (167 atoms): 2,691 s on 16 vCPUs (Intel Xeon).", "HSE06 single point with spin, and hyperfine couplings, in VASP (167 atoms): 4,036 s on 32 vCPUs (AMD EPYC)."]}